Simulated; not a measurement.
{"formula": "CsRb2MgF5", "space_group": "Immm", "property": "relaxed structure and formation energy", "method": {"name": "r²SCAN", "program": "dft", "known_error": "On oxides and halides in our tests, it missed measured formation enthalpies by 0.07 eV per atom and volumes by 1% on average. Its competing phases and elements may have used any of our builds. Put on one zero, their energies agreed within 0.13 meV per atom in nine of ten, but about one magnetic run in fifty ended in another state."}, "notes": ["A learned potential took the relaxation's first steps, and DFT finished it. No distortion of lower symmetry was looked for, except any that an order of spins or orbitals brings, so the crystal may be unstable against one.", "The hull is built from a list of measured and predicted phases of these elements, in the same method. Most of those were relaxed by a learned potential and then loosely by DFT, which in a few left the potential's cell as it was.", "A label such as F1 counts that element's sites, in the structure's order.", "The formation energy is relative to bcc Cs, bcc Rb, hcp Mg and F₂ molecules.", "Our list of phases has no other structure of this formula, so none was compared.", "The gap of a halide in r²SCAN is typically 25 to 35% too narrow, by our tests."], "structure": {"cell": {"a": 4.084, "b": 6.465, "c": 12.666}, "sites": [["Cs", "2a", 0, 0, 0], ["Rb", "4j", 0.5, 0, 0.2811], ["Mg", "2c", 0.5, 0.5, 0], ["F", "2d", 0.5, 0, 0.5], ["F", "8l", 0, 0.2164, 0.3853]], "relaxed_in": "r²SCAN", "before_relaxation": {"source": "a calculated one from the Alexandria database", "space_group": "Immm", "cell": {"a": 4.159, "b": 6.572, "c": 12.852}, "sites": [["Cs", "2a", 0, 0, 0], ["Rb", "4j", 0.5, 0, 0.2819], ["Mg", "2c", 0.5, 0.5, 0], ["F", "2d", 0.5, 0, 0.5], ["F", "8l", 0, 0.2164, 0.385]]}}, "values": {"formation_energy_eV_per_atom": -3.242, "energy_above_hull_meV_per_atom": 12, "cohesive_energy_eV_per_atom": 4.16, "band_gap_eV": 6.59, "gap_is_direct": false, "least_direct_gap_eV": 6.61, "density_g_per_cm3": 4.2, "volume_Å3_per_atom": 18.58, "magnetic_order": "none", "dimensions_of_bonding": 3, "is_polar": false, "nearest_neighbours_Å": {"Mg–F": 2.02, "Rb–F": 2.77, "Cs–F": 3.11}, "neighbours": {"Cs": "10 F (8 at 3.11 and 2 at 3.23 Å)", "Rb": "7 F (1 at 2.77, 2 at 2.79 and 4 at 2.80 Å)", "Mg": "6 F (4 at 2.02 and 2 at 2.04 Å) [MgF₆ octahedron]", "F1": "2 Mg at 2.04 Å (180° apart), 2 Rb at 2.77 Å and 2 Cs at 3.23 Å", "F2": "1 Mg at 2.02 Å, 3 Rb (1 at 2.79 and 2 at 2.80 Å) and 2 Cs at 3.11 Å"}, "shortest_distances_of_other_pairs_Å": {"Rb–Mg": 3.44, "Cs–Mg": 3.82, "Rb–Rb": 3.9}, "lowest_mixture_of_other_formulas": [{"formula": "Rb2MgF4", "space_group": "I4/mmm", "share_of_atoms": 0.778, "formation_energy_eV_per_atom": -3.368, "structure_is_from": "the Materials Project"}, {"formula": "CsF", "space_group": "Fm-3m", "share_of_atoms": 0.222, "formation_energy_eV_per_atom": -2.856, "structure_is_from": "the Materials Project"}], "energy_above_that_mixture_meV_per_atom": 12}, "notes_on_the_results": {"notes": ["Through its 6 F, Mg shares corners with 2 Mg (Mg–F–Mg 180°). That count leaves out Cs and Rb.", "No moments survive from a start with parallel spins.", "The band gap is indirect, from a point near k = (0.36, 0.5, 0.5) to Γ. The least direct gap lies at Γ. Here k is in the reciprocal axes of the conventional cell."]}, "run_times": {"relaxation_and_ground_state": ["The learned potential PET-MAD, first guess at the structure, which DFT may not use (9 atoms): 11 s on 4 vCPUs (Intel Xeon).", "r²SCAN single point, 2 runs (9 atoms): 12 s (72 k-points, spin-polarised) and 12 s (243 k-points) on 4 vCPUs (Intel Xeon).", "r²SCAN relaxation (9 atoms, 72 k-points, 4 steps): 13 s on 4 vCPUs (Intel Xeon).", "r²SCAN single point with band energies, 2 runs (9 atoms, 72 k-points): 5 s (bands at 12 k-points) and 10 s (bands at 80 k-points) on 4 vCPUs (Intel Xeon).", "Together these used 4.2 vCPU-minutes."]}}